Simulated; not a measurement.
{"step": "HI* → H* + I*", "covered_by": "PF3*, 3 in the cell, or 3.0 a nm²", "face": "Rh(111)", "about": "Part of a network of reactions for the thermal atomic layer deposition of Rh on itself. The slab was cut from the crystal at rev-vdW-DF2's lattice (a = 3.811 Å), and is 6.6 Å thick, with its lowest 50% of atoms held. In rev-vdW-DF2's tests of this slab with Cl, CO and an adatom, a finer k-mesh than the energies' moved an energy of adsorption by up to 0.01 eV (0.6%), a wider cell (where the site was the same) by 0.04 eV (2.1%), and more held layers by 0.06 eV (3.0%), where the percentages are of those energies' mean size. The clean slab has no moment in rev-vdW-DF2, but r²SCAN+rVV10 has a magnetic state that is 3 meV an atom lower, which isn't used.", "method": "Plane-wave PAW DFT in our DFT code. rev-vdW-DF2 made the structures and vibrations, from starts that learned potentials proposed, and r²SCAN+rVV10, optB88-vdW and RPBE are single points on those structures. optB88-vdW is close kin to rev-vdW-DF2, so their agreement shows little. RPBE has no dispersion, so it binds large fragments too weakly, to the slab and to each other. A star marks what is adsorbed. Energies are electronic, with no zero-point energy unless they say so. PET-MAD ran with D3 dispersion. The slab is Rh64, with its lowest 32 atoms held, in a cell of 1.01 nm² by 22.5 Å, with a dipole correction. Its k-mesh is 2×2 shifted for structures and 3×3 shifted for energies, which are extrapolated from a Gaussian smearing of 0.2 eV. Each energy had a search for lower electronic states. rev-vdW-DF2's also tested for a magnet, and the other methods have spin only where it found one. In a bond or a structure the slab's atoms are marked (s) and the layer's (l), and z is from the slab's highest atom under the layer alone. Atoms count as bonded within 1.22 times the sum of their covalent radii plus 0.1 Å, and hollows of different stacking aren't told apart. Wavenumbers are with the slab held still, so by the reduced mass the stretch of a bond to one of its atoms is too low, by up to about half where that atom is much the lighter. The layer is held still too, so the stretch of a heavy atom's bond to one of its light atoms can be several times too low. The layer's copies are spectators, and whatever the equation names is added to them. Every structure has that same count, which stay whole on the slab but are arranged anew, and its energy is taken against the layer alone, as its own search arranged it, which needn't be the lowest way. What is added can squeeze the spectators into the rest of a small cell, which can cost more than on a wide face at this coverage. Only a metal atom that is added, bare or in a complex, may bond to spectators, and not if one of its ligands is their like. Any other bond to one counts as another species, and so as another step. Whether such a layer would form, or last at a process's temperature, isn't tested here. Each reactant and product is at its lowest found, in a cell of its own with the whole layer.", "the_layer_alone_in_rev-vdW-DF2": {"copies_by_their_bonds": {"P to 1 Rh": 3}}, "search": "The learned potential PET-MAD began 18 scans and 40 guesses with the bonds half made, tried tops in 80 further arrangements of the spectators, and refined the lowest. DFT tried 3 of its lowest paths, and a lower one may exist. Moves between sites, of the spectators too, are taken to be faster than the step.", "known_errors": ["Against 15 barriers of small molecules on Ru, Rh, Ir and NiAl, derived from measurements (three are those of functionals that match molecular beams, one of them RPBE), the mean absolute error was 0.41 eV (46% of the mean size) in rev-vdW-DF2, 0.50 (55%) in r²SCAN+rVV10, 0.35 (39%) in optB88-vdW and 0.16 (18%) in RPBE. On average rev-vdW-DF2 put the 7 from the gas 0.56 eV (77%) too low, the 5 splittings on the surface 0.29 eV (31%) too low and the 3 recombinations 0.28 eV (22%) too high. In rev-vdW-DF2, 29 differences between them of over 0.2 eV (0.87 on average) were 58% off, and 86% had the right sign. So rev-vdW-DF2 missed our pass mark (0.2 eV and 25%, with differences under 50% off and 85% right in sign). RPBE met it. Trends between faces are barely tested. No measured case had a halogen, a precursor or a large ligand, or was on Mo or a silicide.", "That check is of clean faces. Among spectators only two values were checked, water's binding among O on Ru and CO's barrier to burning among O on Rh (with 0.44 of a layer, against the measured 0.5), and the mean absolute error was 0.18 eV (20% of the mean size) in rev-vdW-DF2, 0.33 (37%) in r²SCAN+rVV10, 0.18 (21%) in optB88-vdW and 0.27 (30%) in RPBE. These are too few for a pass.", "A lower arrangement may exist. A fragment that is no step's reactant has seldom had such a start.", "Of 161 random states and tops on covered faces, a search twice as long from another seed found one lower by over 0.1 eV for 29 (18%), by 1.12 eV at most, and only a higher one for 25. It found one for 1 of the 2 that had none.", "In 14 random cases with no spin in the narrower cells, VASP's r²SCAN+rVV10 gave the saddles' heights over their two ends within 0.008 eV of this program's on average (1.0% of their mean size), and 0.04 eV at worst."], "outcome": "The top is a saddle that was converged on DFT's forces, with a negative curvature along its mode. DFT relaxations from its two sides gave the structures before and after it. Those could stop at 0.05 eV/Å, so either may be a shelf and no true minimum. The saddle's mode hardly changes the reacting I–H distance, so it's mainly another motion, such as a turn, a slide or an approach to the slab.", "top_above_the_reactants_eV": {"covered": {"rev-vdW-DF2": 0.06, "r²SCAN+rVV10": 0.09, "optB88-vdW": 0.01, "RPBE": -0.05, "range": "0.14 eV, of values near zero (0.08 eV without RPBE)"}}, "top_above_the_free_molecule_eV": {"covered": {"rev-vdW-DF2": -0.84, "r²SCAN+rVV10": -0.97, "optB88-vdW": -0.87, "RPBE": -0.09, "range": "0.88 eV, 127% of their mean size (0.13 eV without RPBE)", "signs": "agree"}}, "top_above_the_products_eV": {"covered": {"rev-vdW-DF2": 1.92, "r²SCAN+rVV10": 2.17, "optB88-vdW": 1.81, "RPBE": 1.72, "range": "0.45 eV, 24% of their mean size (0.36 eV without RPBE)"}}, "reaction_energy_eV": {"covered": {"rev-vdW-DF2": -1.86, "r²SCAN+rVV10": -2.09, "optB88-vdW": -1.79, "RPBE": -1.76, "range": "0.33 eV, 18% of their mean size (0.30 eV without RPBE)", "signs": "agree"}}, "rates": {"about": "By transition-state theory, at kT/h over the highest in free energy of the top and the two sides, with no tunnelling, diffusion or count of equivalent paths. Where two fragments meet, a constant is per site, and is to be multiplied by both coverages. The adsorbate's atoms vibrate harmonically on a rigid slab, with imaginary modes and those under 50 cm⁻¹ raised to that, which understates the entropy of what is loosely bound. They leave out the layer's own vibrations and the entropy of its arrangements.", "°C": [200, 300, 400], "forward": {"rev-vdW-DF2_zero_point_change_to_the_top_eV": -0.03, "rev-vdW-DF2_prefactor_over_the_top_at_300_°C_per_s": "1.0e+13", "log10_rate_constant_per_s": {"rev-vdW-DF2": [12.6, 12.7, 12.8], "r²SCAN+rVV10": [12.3, 12.5, 12.6], "optB88-vdW": [13.0, 13.1, 13.1], "RPBE": [13.0, 13.1, 13.1], "range": [0.7, 0.6, 0.5], "range_without_RPBE": [0.7, 0.6, 0.5]}}, "backward": {"rev-vdW-DF2_zero_point_change_to_the_top_eV": -0.04, "rev-vdW-DF2_prefactor_over_the_top_at_300_°C_per_s": "5.1e+13", "log10_rate_constant_per_s": {"rev-vdW-DF2": [-6.4, -2.8, -0.3], "r²SCAN+rVV10": [-9.1, -5.1, -2.2], "optB88-vdW": [-5.3, -1.9, 0.5], "RPBE": [-5.0, -1.6, 0.8], "range": [4.1, 3.5, 3.0], "range_without_RPBE": [3.8, 3.2, 2.7]}}, "from_the_gas": {"about": "Of an ideal gas that is trapped at every collision, and then either leaves or takes this step, on 15 sites a nm². It assumes a free way to where the path begins, which may be a ready hole in the layer, so the real chance may be orders of magnitude lower.", "collisions_per_site_and_s_at_10_Pa": [7100.0, 6500.0, 6000.0], "log10_chance_per_collision_if_the_way_in_is_free": {"rev-vdW-DF2": [0.0, 0.0, 0.0], "r²SCAN+rVV10": [0.0, 0.0, 0.0], "optB88-vdW": [0.0, 0.0, 0.0], "RPBE": [-2.0, -1.8, -1.7], "range": [2.0, 1.8, 1.7], "range_without_RPBE": [0.0, 0.0, 0.0]}}}, "in_rev-vdW-DF2": {"apart": {"HI*": "I to 3 Rh", "H*": "H to 3 Rh", "I*": "I to 3 Rh"}, "along_the_path": {"before": {"eV_against_the_top_on_the_structures_mesh": -0.03, "parting_I1–H2_Å": 1.66, "bonded": "I to 1 Rh"}, "top": {"eV_against_the_top_on_the_structures_mesh": 0.0, "parting_I1–H2_Å": 1.67, "bonded": "I to 1 Rh"}, "after": {"eV_against_the_top_on_the_structures_mesh": -1.86, "parting_I1–H2_Å": 4.18, "bonded": "I to 3 Rh; H to 3 Rh"}}, "at_the_top": {"bonds_to_the_slab_Å": {"I1–Rh(s)": [2.63]}, "own_bonds_Å": {"I1–H2": 1.67}, "bader_charge_e": 0.24, "bader_charges_e": {"I1": 0.25, "H2": -0.01}, "work_function_eV": {"the_layer_alone": 5.61, "with_it": 5.17}, "wavenumbers_cm-1": "232i 15 61 99 150 1890", "to_the_nearest_spectators_Å": ["H2–F(l) 2.36", "I1–F(l) 4.12", "I1–F(l) 4.33"], "structure_Å": "I1 0.00 0.00 2.50; H2 -1.65 -0.17 2.35; Rh(s) 0.31 -0.13 -0.11; F(l) -3.91 0.05 3.01; F(l) 2.20 3.46 2.93; F(l) 2.32 -3.63 2.94"}}, "notes": ["On the clean face's lowest proposed path DFT found no saddle, as it only falls towards the products, so there is no top to compare.", "Where a top lies below the reactants or the products, the barrier is only the rise to the higher of those."], "doubts": ["The barrier to getting through the layer from the gas has no estimate here, and may be what limits this step."], "run_times": ["a search for a fragment's layers with the learned potential PET-MAD (96 atoms): 1,648 s on 16 vCPUs (AMD EPYC).", "anneals by molecular dynamics, and relaxations with a learned potential, and not DFT (76 atoms): 96 s on one shared H100.", "relaxations with a learned potential, and not DFT (76 atoms): 1 s on one shared H100.", "rev-vdW-DF2 relaxation of a slab in our DFT code, 4 runs (76 atoms): 60 to 144 s each on 16 vCPUs (AMD EPYC).", "rev-vdW-DF2 single point on a slab in our DFT code, with a search for lower electronic states, 3 runs (76 to 78 atoms): 48 to 689 s each on 16 vCPUs (AMD EPYC, Intel Xeon).", "a search for a fragment's poses with the learned potential PET-MAD (66 atoms): 242 s on 16 vCPUs (AMD EPYC).", "a search for a step's saddles with the learned potential PET-MAD, 2 runs (66 to 78 atoms): 1,317 to 1,519 s each on 16 vCPUs (AMD EPYC, Intel Xeon).", "a search for a fragment's poses among spectators with the learned potential PET-MAD (78 atoms): 508 s on 16 vCPUs (AMD EPYC).", "rev-vdW-DF2 search for a saddle and its ends in our DFT code, with the learned potential PET-MAD choosing the steps (78 atoms): 1,705 s on 16 vCPUs (AMD EPYC).", "r²SCAN+rVV10 single point on a slab in our DFT code, with a search for lower electronic states, 2 runs (76 to 78 atoms): 117 to 186 s each on 16 vCPUs (AMD EPYC).", "optB88-vdW single point on a slab in our DFT code, with a search for lower electronic states, 2 runs (76 to 78 atoms): 39 to 51 s each on 16 vCPUs (AMD EPYC).", "RPBE single point on a slab in our DFT code, with a search for lower electronic states, 2 runs (76 to 78 atoms): 44 to 53 s each on 16 vCPUs (AMD EPYC).", "rev-vdW-DF2 force constants of an adsorbate by finite differences in our DFT code (78 atoms): 275 s on 16 vCPUs (Intel Xeon)."]}